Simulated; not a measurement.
{"formula": "LuCl3", "space_group": "R-3", "property": "one free layer's structure and bands, and the energy to peel it off the crystal", "method": {"name": "r²SCAN+rVV10, with HSE06 for the gap that is marked so", "program": "dft", "known_error": "In our tests its exfoliation energies lay within the wide scatter of measurements for three crystals and 35% under the one measurement for a fourth, the gaps of 11 monolayers were on average a fifth narrower than tunnelling spectra give on a substrate (which itself narrows them), and the ionisation energies of three dichalcogenides were within 0.15 eV of the usual values on a substrate, so that with the narrow gaps their affinities came out 0.4 to 0.6 eV too large, while wide-gap BN's ionisation energy was 1.5 eV too small. Those tests were all without HSE06."}, "notes": ["The layer's values leave out spin–orbit coupling.", "The shortest contact between the crystal's layers is Cl–Cl.", "The layer was relaxed with about 14 Å of vacuum between its images, keeping its symmetry, and wasn't tested for distortions or unstable vibrations. Its cell is converged to about 0.3% by its stress, with any steps made between relaxations in fixed cells.", "The space group and the ground state are the bulk crystal's, as are the sizes of the errors in the later notes, though their warnings about the method hold for the layer too.", "The remaining notes are on the crystal's structure and ground state.", "The gap of a halide in r²SCAN+rVV10 is typically 25 to 35% too narrow, by our tests."], "caution": "Some of these results are doubtful; see the notes after them.", "values": {"exfoliation_energy_meV_per_Å2": 10.1, "exfoliation_energy_meV_per_atom": 48, "layer_band_gap_eV": 5.72, "layer_gap_is_direct": null, "layer_least_direct_gap_eV": 5.74, "layer_least_direct_gap_at": "M", "layer_band_gap_hse06_eV": 6.7, "layer_ionisation_energy_eV": 8.6, "layer_electron_affinity_eV": 2.88, "layer_magnetic_order": "none", "layer_thickness_between_outermost_nuclei_Å": 2.92, "layer_strain_when_freed_percent": 0.3, "layer_spacing_in_the_crystal_Å": 5.91, "shortest_contact_between_layers_Å": 3.69}, "structure": {"free_layer": {"layer_group_in_its_standard_setting": "p-31m", "cell": {"a": 6.649, "b": 6.649, "gamma": 120.0}, "columns": ["element", "x", "y", "height_Å"], "atoms": [["Lu", 0.3333, 0.6667, 0.0], ["Lu", 0.6667, 0.3333, 0.0], ["Cl", 0.0, 0.6401, -1.459], ["Cl", 0.3599, 0.3599, -1.459], ["Cl", 0.6401, 0.0, -1.459], ["Cl", 0.0, 0.3599, 1.459], ["Cl", 0.3599, 0.0, 1.459], ["Cl", 0.6401, 0.6401, 1.459]], "relaxed_in": "r²SCAN+rVV10"}, "bulk_crystal": {"cell": {"a": 6.627, "c": 17.733}, "sites": [["Lu", "6c", 0, 0, 0.1666], ["Cl", "18f", -0.0004, 0.3563, 0.5819]], "relaxed_in": "r²SCAN+rVV10", "starting_structure": "a calculated one from the Alexandria database"}}, "ground_state": {"method": "r²SCAN+rVV10", "program": "dft", "energy_above_hull_meV_per_atom": 0, "magnetic_order": "none"}, "notes_on_the_results": {"notes": ["The layer's gap comes out indirect, with its valence top at Γ and its conduction bottom at M, but by under 0.1 eV, too little for the method to settle.", "In HSE06, by the DFT code, at the same positions and without spin–orbit coupling, the layer's gap is 6.70 eV, direct or nearly so. The crystal's gap in HSE06 is 6.30 eV."]}, "run_times": {"this_property": ["r²SCAN+rVV10 single point, 7 runs (8 atoms): from 9 s (16 k-points, cell with vacuum) to 17 s (80 k-points) on 4 vCPUs, summing to 93 s.", "r²SCAN+rVV10 relaxation in a fixed cell, 3 runs (8 atoms, 16 k-points, cell with vacuum): from 15 s (4 steps) to 15 s (3 steps) on 4 vCPUs, summing to 45 s.", "r²SCAN+rVV10 single point with band energies, 2 runs (8 atoms, 16 k-points, cell with vacuum): 15 s (bands at 14 k-points) and 18 s (bands at 18 k-points) on 4 vCPUs.", "HSE06 single point with band energies, 2 runs (8 atoms): 10 s (3×3×3 k-mesh, bands at 1 k-point) and 20 s (12 k-points, bands at 2 k-points, cell with vacuum) on 16 vCPUs.", "Together these used 19 vCPU-minutes."]}}